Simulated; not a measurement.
{"formula": "Cs2WBr2Cl4", "space_group": "I4/mmm", "property": "a calculation that gave no result", "of": {"calculation": "magnetocrystalline anisotropy", "settings": {"functional": "r2SCAN", "self-consistent": false}}, "method": {"name": "magnetocrystalline anisotropy, for the crystal as relaxed in r²SCAN+U+rVV10 (U = 3 eV on W)", "program": "dft"}, "notes": ["The remaining notes are on the crystal's structure and ground state.", "The magnetic orders were compared without spin–orbit coupling, which is strong on W, and can change which is lowest.", "r²SCAN+U+rVV10 can choose the wrong magnetic order, or give one to a crystal that really has none."], "caution": "The crystal's structure or ground state is in some doubt; see the notes after the results.", "structure": {"cell": {"a": 7.325, "c": 10.472}, "sites": [["Cs", "4d", 0, 0.5, 0.25], ["W", "2a", 0, 0, 0], ["Br", "4e", 0, 0, 0.2475], ["Cl", "8h", 0.2304, 0.2304, 0]], "relaxed_in": "r²SCAN+U+rVV10 (U = 3 eV on W)", "starting_structure": "a calculated one from the Alexandria database"}, "ground_state": {"method": "r²SCAN+U+rVV10", "program": "dft", "energy_above_hull_meV_per_atom": 0, "magnetic_order": "antiferromagnetic"}, "notes_on_the_results": {"notes": ["The anisotropy is not settled, since the spins' response to spin–orbit coupling could not be solved in second variation. Self-consistent runs, which don't need that response, weren't made.", "The remaining notes are on the crystal's structure and ground state.", "The gap in r²SCAN+U+rVV10 may be too narrow, but a U on Mo or W can also open a gap in a crystal that is really a metal."]}, "run_times": {"this_calculation": ["r²SCAN single point with force-theorem magnetic anisotropy, stopped by an error (18 atoms, 32 k-points, spin-polarised): 42 s on 16 vCPUs (Intel Xeon).", "r²SCAN single point (18 atoms, 32 k-points, spin-polarised): 35 s on 4 vCPUs (Intel Xeon).", "pymatgen, Ewald sums of magnetic dipoles: 1 s on 4 vCPUs (Intel Xeon).", "Together these used 14 vCPU-minutes."]}}